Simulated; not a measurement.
{"formula": "Ba2Ga3Sn", "space_group": "Fmmm", "property": "electric field gradients and quadrupole couplings", "method": {"name": "r²SCAN", "program": "dft", "known_error": "In our tests on 74 crystals, 83 quadrupole couplings of various elements lay typically 10% from the measured ones, and within 25% four times in five, though small ones can be far off."}, "notes": ["The gradients are for atoms at rest. Vzz is the tensor's principal value of largest size. A coupling is the size of eQVzz/h, for the isotope's tabulated quadrupole moment Q (Stone, IAEA, INDC(NDS)-0833, 2021). A site's number counts its element's sites in the structure's order.", "Spin–orbit coupling is left out, which can move the gradients at and beside Sn. In our tests it moved some heavy elements' by next to nothing, and Bi's in Bi₂Se₃ by over half."], "caution": "Some of these results are doubtful; see the notes after them.", "structure": {"cell": {"a": 9.021, "b": 10.358, "c": 15.627}, "sites": [["Ba", "8f", 0.25, 0.25, 0.25], ["Ba", "8h", 0, 0.241, 0], ["Ga", "8i", 0, 0, 0.3414], ["Ga", "16n", 0.2388, 0, 0.4204], ["Sn", "8i", 0, 0, 0.168]], "relaxed_in": "r²SCAN", "starting_structure": "a calculated one from the Alexandria database"}, "values": {"sites": {"Ba1": {"Vzz_1e21_V_per_m2": 1.18, "asymmetry": 0.06, "isotope": "137Ba", "quadrupole_coupling_size_MHz": 6.74, "highest_NQR_line_MHz": 3.37}, "Ba2": {"Vzz_1e21_V_per_m2": 0.54, "asymmetry": 0.58, "isotope": "137Ba", "quadrupole_coupling_size_MHz": 3.07, "highest_NQR_line_MHz": 1.62}, "Ga1": {"Vzz_1e21_V_per_m2": -4.39, "asymmetry": 0.31, "Vzz_axis": "along a", "isotope": "69Ga", "quadrupole_coupling_size_MHz": 18.2, "highest_NQR_line_MHz": 9.22}, "Ga2": {"Vzz_1e21_V_per_m2": -4.13, "asymmetry": 0.06, "Vzz_axis": "at 27° to its shortest bond (to Ga)", "isotope": "69Ga", "quadrupole_coupling_size_MHz": 17.1, "highest_NQR_line_MHz": 8.55}, "Sn": {"Vzz_1e21_V_per_m2": -11.0, "asymmetry": 0.15}}}, "ground_state": {"method": "r²SCAN", "program": "dft", "energy_above_hull_meV_per_atom": 0, "magnetic_order": "none"}, "notes_on_the_results": {"notes": ["By Löwdin's projections, Ga1's p orbital along the axis of Vzz holds 0.78 electrons, and the two across it 0.75 each on average; Ga2's p orbital along the axis of Vzz holds 0.78 electrons, and the two across it 0.75 each on average. These counts move charge from anions to cations, so they compare only between sites with like neighbours, and to about 0.03 electron. In our tests an imbalance of under 0.2 electron followed the gradient poorly.", "At Ba1, Ba2 and Sn, a coarser mesh of k-points may change the gradient by up to a quarter, or by 0.04 × 10²¹ V/m² where it is small."]}, "run_times": {"this_property": ["r²SCAN single point with electric field gradients, 2 runs (12 atoms): 13 s (245 k-points) and 20 s (480 k-points) on 16 vCPUs (AMD EPYC).", "r²SCAN single point (12 atoms, 245 k-points): 10 s on 16 vCPUs (AMD EPYC).", "Together these used 11 vCPU-minutes."]}}